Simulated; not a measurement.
{"formula": "Rb2Mg3GeAs4", "space_group": "C222", "property": "band gap", "method": {"name": "HSE06, without phonons or spin–orbit coupling, but for the values that name the coupling", "program": "dft", "known_error": "In our tests on 150 semiconductors to which it gave 1 to 4 eV, HSE06 missed the measured gap by 0.3 eV on average, and was up to about 1 eV too narrow in ionic ones."}, "notes": ["HSE06's band edges were sought on its k-mesh, at points where the ground state's bands lie at or near their edges, and where its own levels pointed to a narrower gap. So a place that symmetry doesn't fix is usually taken from those bands, and is only rough.", "Coordinates of k are in the reciprocal axes of the conventional cell."], "structure": {"cell": {"a": 6.097, "b": 14.47, "c": 6.094}, "sites": [["Rb", "4k", 0.25, 0.25, 0.2545], ["Mg", "2a", 0, 0, 0], ["Mg", "2b", 0, 0.5, 0], ["Mg", "2c", 0.5, 0, 0.5], ["Ge", "2d", 0, 0, 0.5], ["As", "8l", 0.2334, 0.1037, 0.7336]], "relaxed_in": "r²SCAN+rVV10", "starting_structure": "a calculated one, made by putting other elements into a structure from the Materials Project or the Crystallography Open Database and relaxing it with the learned potential PET-OMat"}, "values": {"band_gap_eV": 1.25, "gap_type": "indirect", "valence_top_at": "near k = (0, 0, 0.36)", "conduction_bottom_at": "Γ", "least_direct_gap_eV": 1.44, "least_direct_gap_at": "Γ", "band_gap_with_spin_orbit_eV": 1.23}, "ground_state": {"method": "r²SCAN+rVV10", "program": "dft", "energy_above_hull_meV_per_atom": 10, "band_gap_eV": 0.87, "magnetic_order": "none"}, "notes_on_the_results": {"notes": ["The gap with spin–orbit coupling is HSE06's, less the 0.02 eV that the coupling takes from the gap in r²SCAN on this structure."]}, "run_times": {"this_property": ["HSE06 single point with band energies (10 atoms, 75 k-points, bands at 8 k-points): 22 s on 16 vCPUs (AMD EPYC).", "r²SCAN single point, 2 runs (10 atoms): 14 s (36 k-points) and 37 s (144 k-points) on 4 vCPUs (Intel Xeon).", "r²SCAN single point with band energies (10 atoms, 96 k-points, bands at 98 k-points): 18 s on 16 vCPUs (Intel Xeon).", "r²SCAN single point with band energies, 2 runs (10 atoms, 96 k-points): 26 s (bands at 7 k-points) and 31 s (bands at 34 k-points) on 4 vCPUs (Intel Xeon).", "r²SCAN+SOC single point with band energies (10 atoms, 75 k-points, with a search for the band edges over many further k-points): 46 s on 16 vCPUs (Intel Xeon).", "Together these used 30 vCPU-minutes.", "Of these, the runs added for a study of the band edges with spin–orbit coupling (methods run: r²SCAN, r²SCAN+SOC) used 24 vCPU-minutes.", "A calculation may also rest on runs that weren't added for it."]}}